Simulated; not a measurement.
{"formula": "Cu3Mo2O9", "space_group": "Pnma", "property": "pair of antisites", "of": {"defect": "Cu and Mo on each other's sites", "charge": 0}, "method": {"name": "r²SCAN supercell, relaxed in a fixed cell", "program": "dft", "known_error": "It wasn't checked against measurement; in our tests larger cells changed it by up to 0.52 eV, and may change it by more where the two atoms aren't neighbours or leave their sites."}, "notes": ["Two nearby atoms of unlike elements, from among Cu and Mo, were exchanged in an antiferromagnetic supercell of 112 atoms that repeats every 10.4 Å, and all atoms were relaxed in the fixed cell.", "Only the neutral defect was calculated, though in a crystal with a gap a charged one may cost less.", "An element's sites are numbered in the order in which the structure lists them.", "The remaining notes are on the crystal's structure and ground state.", "A real form can lie above another if it is made at high pressure or temperature. DFT can also misrank two forms, as r²SCAN puts rutile above anatase, and hcp Co above bcc.", "r²SCAN can choose the wrong magnetic order, or give one to a crystal that really has none."], "caution": "The crystal's structure or ground state is in some doubt; see the notes after the results.", "values": {"energy_to_exchange_two_nearby_atoms_eV": 3.92}, "structure": {"cell": {"a": 7.776, "b": 6.836, "c": 14.595}, "sites": [["Cu", "4a", 0, 0, 0], ["Cu", "4c", 0.156, 0.25, 0.1344], ["Cu", "4c", 0.3022, 0.25, 0.9327], ["Mo", "4c", 0.1379, 0.25, 0.3813], ["Mo", "4c", 0.2493, 0.25, 0.6583], ["O", "4c", 0.0435, 0.25, 0.607], ["O", "4c", 0.0932, 0.25, 0.0066], ["O", "4c", 0.176, 0.25, 0.2625], ["O", "4c", 0.2232, 0.25, 0.7749], ["O", "4c", 0.4185, 0.25, 0.0975], ["O", "8d", 0.1279, 0.5373, 0.1231], ["O", "8d", 0.2313, 0.0358, 0.431]], "relaxed_in": "r²SCAN", "starting_structure": "a calculated one from the Materials Project"}, "ground_state": {"method": "r²SCAN", "program": "dft", "energy_above_hull_meV_per_atom": 10, "magnetic_order": "antiferromagnetic"}, "notes_on_the_results": {"notes": ["The cheapest pair is Cu3–Mo2 (4.03 Å), whose exchange takes 3.92 eV.", "The mean distance to the atoms that were nearest to each site goes from 1.96 to 2.00 Å with Mo on Cu3's site (4 O) and from 1.78 to 2.04 Å with Cu on Mo2's site (4 O, which end at 1.74 to 2.73 Å). Those atoms are each site's nearest before the swap, and needn't be so afterwards. The distances that shorten by 0.4 Å or more, to under 3.6 Å, are 1 Mo–O from 2.38 to 1.67 Å, 1 Cu–O from 3.63 to 3.22 Å, 2 O–O from 3.33 to 2.89 Å, 1 O–O from 3.53 to 2.94 Å, 1 O–O from 3.91 to 3.22 Å and 1 O–O from 3.91 to 3.36 Å.", "The exchanged atoms' moments: Mo +0.3 μB, against +0.0 on its own site; Cu +0.7 μB, against +0.7 on its own site. Each is counted in a sphere whose size follows the atom's shortest bond, so part of a change can come from that. It has a net moment of 2.04 μB. The crystal's gap in r²SCAN is 1.21 eV, and the swap leaves 5.0 electrons in it, about 0.5 eV above the valence band (from 0.3 to 0.8 eV in this cell), and 3.0 empty states in it, about 0.8 eV above the valence band. Further empty levels lie down to about 0.3 eV under the conduction band, and further filled levels lie up to about 0.2 eV above the valence band.", "A learned potential (PET-OMat) gave DFT its first guesses, and found no other low minimum by pushing the atoms around this pair, leaving aside any in which it goes back. Also relaxed: another Cu3–Mo2 (4.03 Å), at the same energy; Cu3–Mo2 (3.72 Å), 0.01 eV higher; another Cu3–Mo2 (3.72 Å), 0.01 eV higher; Cu3–Mo1 (3.77 Å), 0.18 eV higher; another Cu3–Mo1 (3.77 Å), 0.18 eV higher; Cu2–Mo1 (3.75 Å), 0.31 eV higher; another Cu2–Mo1 (3.75 Å), 0.31 eV higher; Cu2–Mo1 (3.61 Å), 0.37 eV higher; another Cu2–Mo1 (3.61 Å), 0.38 eV higher; Cu3–Mo1 (3.53 Å), 0.47 eV higher; another Cu3–Mo1 (3.53 Å), 0.47 eV higher. Further pairs were relaxed only with that potential, which puts Cu1–Mo2 (3.47 Å), another Cu1–Mo2 (3.47 Å), Cu1–Mo1 (3.72 Å) and 19 more higher, though it can misrank them.", "The remaining notes are on the crystal's structure and ground state.", "The crystal's relaxation began in space group Pna2_1 with 56 atoms in the primitive cell, and ended within 0.03 Å of the higher symmetry of space group Pnma.", "Another structure of this formula, one from the Materials Project in space group P-1, lies 7 meV per atom below the crystal.", "In its magnetic order, a distortion shifts atoms by up to 0.01 Å, which is averaged out in the structure that is given.", "Without a U, the gap in r²SCAN of a compound with moments on an open d shell can be several times too narrow."]}, "run_times": {"this_property": ["The learned potential PET-OMat, relaxations of a supercell with an antisite pair (112 atoms, 34 defect positions): 6.3 min on 16 vCPUs (Intel Xeon).", "r²SCAN relaxation in a fixed cell, 16 runs (112 atoms, 4 k-points, spin-polarised): from 2.2 min (6 steps) to 5.8 min (11 steps) on 16 vCPUs (AMD EPYC), summing to 48 min.", "r²SCAN single point, 49 runs (spin-polarised): from 28 s (56 atoms, 8 k-points) to 4.2 min (112 atoms, 16 k-points) on 16 vCPUs (AMD EPYC), summing to 73 min.", "Together these used 34 vCPU-hours.", "Its runs, timed or not, include those on the perfect crystal."]}}